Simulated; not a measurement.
{"formula": "ScSe2", "space_group": "C2/m", "property": "phonon spectrum", "method": {"name": "harmonic phonons by finite displacements in r²SCAN", "program": "The DFT code for the forces and phonopy 4.13 for the interpolation, with our own scripts for the force constants and sums", "known_error": "In our tests of r²SCAN on insulators without moments, the highest optical frequency at Γ, without any longitudinal shift, was typically 1.3% from the measured one (91 crystals) and the entropy at 298 K 1.2% (62), with nine in ten within about 6 and 4%, but one soft polar mode was 30% too low."}, "notes": ["The force constants are from frozen waves at 14 distinct wavevectors, on a superlattice that is at least 10 Å across.", "The LO–TO splitting is from Born charges and ε∞ found by perturbation theory with r²SCAN.", "The optical frequencies at Γ are without the shift of the longitudinal modes.", "The sums over the modes are given whether or not the crystal survives to each temperature, and leave out anharmonicity and thermal expansion.", "An instability between the calculated wavevectors could be missed, as could a weak one to a uniform strain.", "The Debye temperature is that of a Debye spectrum with the same mean frequency, and can lie far from the usual one, which rests on the sound waves.", "The dispersion's lines are in the reciprocal axes of the conventional cell, and run from Γ up to the wave that doubles the primitive cell. A point with * is interpolated, which is least sure for the lowest branches, and can make a real mode imaginary. At ζ = 0 the longitudinal modes have their shift for that direction.", "Wavevectors q are in the reciprocal axes of the conventional cell."], "caution": "The crystal's structure or ground state is in some doubt; see the notes after the results.", "structure": {"cell": {"a": 14.258, "b": 3.891, "c": 5.368, "beta": 99.61}, "sites": [["Sc", "4i", 0.1761, 0, 0.2168], ["Se", "4i", 0.1872, 0, 0.7228], ["Se", "4i", 0.459, 0, 0.7884]], "relaxed_in": "r²SCAN", "starting_structure": "a calculated one from the Alexandria database"}, "values": {"has_imaginary_modes": false, "highest_frequency_cm-1": 302, "optical_frequencies_at_gamma_cm-1": [63, 70, 79, 112, 118, 129, 155, 156, 185, 186, 200, 219, 231, 253, 275], "highest_longitudinal_frequency_at_gamma_cm-1": 302, "frequencies_at_zone_boundary_cm-1": {"q = (1, 0, 0)": [35, 39, 52, 65, 71, 86, 110, 121, 122, 143, 146, 182, 191, 202, 219, 260, 265, 283], "q = (1/2, 1/2, 0)": [46, 81, 89, 95, 95, 110, 113, 128, 129, 152, 157, 190, 196, 206, 207, 242, 258, 274], "q = (0, 0, 1/2)": [47, 53, 59, 66, 83, 118, 118, 140, 142, 176, 182, 185, 194, 212, 222, 265, 270, 298], "q = (1, 0, 1/2)": [55, 56, 60, 76, 84, 113, 124, 133, 139, 176, 180, 188, 189, 200, 239, 267, 277, 284], "q = (1/2, 1/2, 1/2)": [76, 90, 91, 105, 109, 125, 130, 138, 146, 188, 189, 193, 193, 198, 210, 265, 272, 288]}, "dispersion_cm-1": {"(ζ, 0, 0)": {"ζ = 0": [0, 0, 0, 63, 70, 79, 112, 118, 129, 155, 156, 185, 186, 201, 219, 253, 275, 277], "ζ = 1/4*": [11, 14, 23, 63, 67, 82, 112, 118, 128, 154, 155, 184, 188, 201, 219, 254, 273, 279], "ζ = 1/2": [22, 26, 44, 62, 64, 86, 111, 119, 126, 150, 151, 183, 189, 202, 219, 256, 270, 281], "ζ = 3/4*": [31, 36, 55, 63, 65, 87, 110, 120, 123, 145, 148, 182, 191, 202, 219, 258, 267, 283], "ζ = 1": [35, 39, 52, 65, 71, 86, 110, 121, 122, 143, 146, 182, 191, 202, 219, 260, 265, 283]}, "(0, ζ, 0)": {"ζ = 0": [0, 0, 0, 63, 70, 79, 113, 118, 129, 155, 156, 186, 200, 219, 231, 253, 269, 275], "ζ = 1/4*": [44, 52, 68, 83, 89, 108, 113, 123, 135, 145, 147, 197, 212, 214, 223, 226, 266, 276], "ζ = 1/2": [46, 82, 88, 95, 95, 111, 113, 126, 131, 151, 157, 191, 196, 206, 207, 243, 258, 274], "ζ = 3/4*": [47, 54, 66, 73, 91, 100, 114, 136, 140, 141, 149, 198, 210, 216, 217, 237, 238, 273], "ζ = 1": [35, 39, 52, 65, 71, 86, 110, 121, 122, 143, 146, 182, 191, 202, 219, 260, 265, 283]}, "(0, 0, ζ)": {"ζ = 0": [0, 0, 0, 63, 72, 79, 112, 118, 129, 155, 157, 185, 186, 219, 231, 253, 275, 296], "ζ = 1/8*": [16, 17, 42, 63, 76, 82, 113, 128, 128, 154, 157, 184, 188, 215, 234, 256, 274, 296], "ζ = 1/4*": [31, 33, 62, 67, 75, 106, 114, 126, 143, 153, 168, 184, 191, 207, 235, 262, 273, 296], "ζ = 3/8*": [42, 46, 61, 69, 79, 115, 122, 133, 144, 159, 185, 192, 193, 198, 230, 265, 272, 297], "ζ = 1/2": [47, 53, 59, 66, 83, 118, 118, 140, 142, 176, 182, 185, 194, 212, 222, 265, 270, 298]}}, "density_of_states": {"bin_width_cm-1": 20, "percent_of_modes": [0, 1, 5, 10, 8, 8, 15, 8, 3, 11, 9, 3, 4, 10, 2, 0]}, "mean_frequency_cm-1": 157, "mean_frequency_by_element_cm-1": {"Sc": 194, "Se": 138}, "debye_temperature_of_the_mean_frequency_K": 301, "widest_gap_cm-1": 0, "zero_point_energy_meV_per_atom": 29.1, "vibrational_free_energy_meV_per_atom": {"50 K": 28, "100 K": 24, "200 K": 3, "298 K": -28, "600 K": -169, "1000 K": -415}, "vibrational_entropy_J_per_K_mol_atoms": {"50 K": 4.2, "100 K": 12.7, "200 K": 26.4, "298 K": 35.5, "600 K": 52.5, "1000 K": 65.1}, "isochoric_heat_capacity_J_per_K_mol_atoms": {"50 K": 8.1, "100 K": 16.5, "200 K": 22.1, "298 K": 23.6, "600 K": 24.6, "1000 K": 24.8}, "isochoric_specific_heat_at_298_K_J_per_g_K": 0.349, "mean_on_site_force_constant_N_per_m": {"Sc": 111, "Se": 108}, "rms_displacement_along_one_axis_at_298_K_Å": {"Sc": 0.1, "Se": 0.103}, "rms_displacement_along_one_axis_at_0_K_Å": {"Sc": 0.049, "Se": 0.044}, "rms_displacement_by_axis_at_298_K_Å": {"Sc": {"a": 0.11, "b": 0.098, "c": 0.093}, "Se": {"a": 0.103, "b": 0.104, "c": 0.102}}}, "ground_state": {"method": "r²SCAN", "program": "dft", "energy_above_hull_meV_per_atom": 58, "magnetic_order": "none"}, "notes_on_the_results": {"notes": ["The zone's boundary is listed only where a wave doubles the cell. The softest mode there has 65% of its kinetic energy on Se and 35% on Sc, and moves the atoms mostly along c.", "The spectrum has no gap wider than 6 cm⁻¹.", "The remaining notes are on the crystal's structure and ground state.", "In r²SCAN, a gap as narrow as this crystal's is often half the real one, or less."]}, "run_times": {"this_property": ["r²SCAN single point (6 atoms, 384 k-points): 22 s on 4 vCPUs (AMD EPYC).", "r²SCAN single point, 30 runs: from 10 s (6 atoms, 384 k-points) to 34 s (12 atoms, 192 k-points) on 16 vCPUs (AMD EPYC), summing to 11 min.", "r²SCAN single point, 76 runs: from 16 s (12 atoms, 192 k-points) to 1.8 min (24 atoms, 96 k-points) on 16 vCPUs, summing to 62 min.", "r²SCAN DFPT permittivity and Born charges with their ground state (6 atoms, 162 k-points, further k-points of its own for the field's response): 27 s on 16 vCPUs (AMD EPYC).", "phonopy, phonon spectrum and thermal properties from given force constants (6 atoms): 3 s on 4 vCPUs (AMD EPYC).", "phonopy, phonon density of states from given force constants (6 atoms): 2 s on 4 vCPUs (AMD EPYC).", "phonopy, phonon dispersion from given force constants (6 atoms): 2 s on 4 vCPUs (AMD EPYC).", "Together these used 20 vCPU-hours."]}}